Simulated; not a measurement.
{"step": "cyclo[CH(O)CHCHCHCHCH]* + O* → cyclo[CCHCH(O)CHCHCH]* + OH*", "face": "Ru(0001)", "about": "Part of a network of reactions for the thermal atomic layer deposition of Ru on itself. The slab was cut from the crystal at rev-vdW-DF2's lattice (a = 2.711, c = 4.276 Å), and is 6.4 Å thick, with its lowest 50% of atoms held. In rev-vdW-DF2's tests of this slab with Cl, CO and an adatom, a finer k-mesh than the energies' moved an energy of adsorption by up to 0.01 eV (0.5%), a wider cell (where the site was the same) by 0.01 eV (0.6%), and more held layers by 0.07 eV (3.3%), where the percentages are of those energies' mean size.", "method": "Plane-wave PAW DFT in our DFT code. rev-vdW-DF2 made the structures and vibrations, from starts that learned potentials proposed, and r²SCAN+rVV10, optB88-vdW and RPBE are single points on those structures. optB88-vdW is close kin to rev-vdW-DF2, so their agreement shows little, and RPBE has no dispersion, so it binds large fragments too weakly. A star marks what is adsorbed. Each fragment is alone in its cell on a clean face, where a film that grows is crowded and rough. Energies are electronic, with no zero-point energy unless they say so. The slab is Ru64, with its lowest 32 atoms held, in a cell of 1.02 nm² by 22.5 Å, with a dipole correction. Its k-mesh is 2×2 shifted for structures and 3×3 shifted for energies, which are extrapolated from a Gaussian smearing of 0.2 eV. Each energy had a search for lower electronic states. rev-vdW-DF2's also tested for a magnet, and the other methods have spin only where it found one. Wavenumbers are with the slab held still, so by the reduced mass the stretch of a bond to one of its atoms is too low, by up to about half where that atom is much the lighter. Reactants and products are each at their lowest found, and apart, from runs that aren't among those timed here. Atoms count as bonded within 1.22 times the sum of their covalent radii plus 0.1 Å, and hollows of different stacking aren't told apart.", "search": "The learned potential PET-MAD began 18 scans and 40 guesses with the bonds half made, and refined the lowest, which it also tried at 24 other places. Another learned potential climbed from 32 copies of the lowest tops. DFT tried 3 of the lowest paths, and a lower one may exist. Moves between sites and conformers are taken to be faster than the step. One calculator jumped between all these structures, which is the likely cause of any warning on its trajectory's energy.", "known_errors": ["Against 15 barriers of small molecules on Ru, Rh, Ir and NiAl, derived from measurements (three are those of functionals that match molecular beams, one of them RPBE), the mean absolute error was 0.41 eV (46% of the mean size) in rev-vdW-DF2, 0.50 (55%) in r²SCAN+rVV10, 0.35 (39%) in optB88-vdW and 0.16 (18%) in RPBE. On average rev-vdW-DF2 put the 7 from the gas 0.56 eV (77%) too low, the 5 splittings on the surface 0.29 eV (31%) too low and the 3 recombinations 0.28 eV (22%) too high. In rev-vdW-DF2, 29 differences between them of over 0.2 eV (0.87 on average) were 58% off, and 86% had the right sign. So rev-vdW-DF2 missed our pass mark (0.2 eV and 25%, with differences under 50% off and 85% right in sign). RPBE met it. Trends between faces are barely tested. No measured case had a halogen, a precursor or a large ligand, or was on Mo or a silicide.", "A random 162 steps were searched again on PET-MAD alone, about three times as hard and from another seed. In rev-vdW-DF2 its top was over 0.1 eV lower (about 14% of a typical barrier) in 24, and that much higher in 11. Only 10 of the lower ones were converged saddles that lead to the products, and those were at most 0.5 eV lower.", "As a test of the program alone, VASP made r²SCAN+rVV10 single points on the same structures for 1099 steps of smaller fragments without spin. Its barriers differed from our DFT code's by a mean 0.004 eV (0.6% of their mean size), and by at most 0.03."], "outcome": "The top is a saddle that was converged on DFT's forces, with a negative curvature along its mode. DFT relaxations from its two sides gave the structures before and after it. Those could stop at 0.05 eV/Å, so either may be a shelf and no true minimum.", "top_above_the_reactants_eV": {"rev-vdW-DF2": 1.78, "r²SCAN+rVV10": 1.88, "optB88-vdW": 1.85, "RPBE": 1.84, "range": "0.10 eV, 5% of their mean size (0.10 eV without RPBE)"}, "reaction_energy_eV": {"rev-vdW-DF2": 1.04, "r²SCAN+rVV10": 1.09, "optB88-vdW": 1.09, "RPBE": 1.06, "range": "0.05 eV, 5% of their mean size (0.05 eV without RPBE)", "signs": "agree"}, "rates": {"about": "By transition-state theory, at kT/h over the highest in free energy of the top and the two sides, with no tunnelling, diffusion or count of equivalent paths. Where two fragments meet, a constant is per site, and is to be multiplied by both coverages. The adsorbate's atoms vibrate harmonically on a rigid slab, with imaginary modes and those under 50 cm⁻¹ raised to that, which understates the entropy of what is loosely bound.", "°C": [200, 300, 400], "forward": {"rev-vdW-DF2_zero_point_change_to_the_top_eV": -0.17, "rev-vdW-DF2_prefactor_over_the_top_at_300_°C_per_s": "7.8e+12", "log10_rate_constant_per_s": {"rev-vdW-DF2": [-4.3, -1.2, 0.9], "r²SCAN+rVV10": [-5.4, -2.2, 0.1], "optB88-vdW": [-5.1, -1.9, 0.3], "RPBE": [-5.0, -1.8, 0.4], "range": [1.1, 1.0, 0.8], "range_without_RPBE": [1.1, 1.0, 0.8]}}, "backward": {"rev-vdW-DF2_zero_point_change_to_the_top_eV": -0.11, "rev-vdW-DF2_prefactor_over_the_top_at_300_°C_per_s": "3.3e+12", "log10_rate_constant_per_s": {"rev-vdW-DF2": [5.8, 7.0, 7.8], "r²SCAN+rVV10": [5.3, 6.5, 7.4], "optB88-vdW": [5.5, 6.7, 7.6], "RPBE": [5.3, 6.6, 7.4], "range": [0.5, 0.5, 0.4], "range_without_RPBE": [0.5, 0.5, 0.4]}}}, "in_rev-vdW-DF2": {"apart": {"cyclo[CH(O)CHCHCHCHCH]*": "O to 1 Ru; C to 1 Ru (×5)", "O*": "O to 3 Ru", "OH*": "O to 3 Ru", "cyclo[CCHCH(O)CHCHCH]*": "O to 1 Ru; C to 1 Ru (×3); C to 3 Ru"}, "along_the_path": {"before": {"eV_against_the_top_on_the_structures_mesh": -1.62, "parting_C10–H11_Å": 1.09, "forming_H11–O14_Å": 2.43, "bonded": "O to 1 Ru; C to 1 Ru (×5); O to 3 Ru"}, "top": {"eV_against_the_top_on_the_structures_mesh": 0.0, "parting_C10–H11_Å": 1.56, "forming_H11–O14_Å": 1.18, "bonded": "O to 1 Ru; C to 1 Ru (×3); C to 2 Ru; O to 3 Ru"}, "after": {"eV_against_the_top_on_the_structures_mesh": -0.64, "parting_C10–H11_Å": 3.93, "forming_H11–O14_Å": 0.97, "bonded": "O to 1 Ru; C to 1 Ru (×3); C to 3 Ru; O to 3 Ru"}}, "at_the_top": {"bonds_to_the_slab_Å": {"O1–Ru(s)": [1.98], "C4–Ru(s)": [2.18], "C8–Ru(s)": [2.14], "C10–Ru(s)": [2.29, 2.32], "C12–Ru(s)": [2.13], "O14–Ru(s)": [2.08, 2.14, 2.21]}, "own_bonds_Å": {"O1–C2": 1.42, "C2–C4": 1.52, "C4–C6": 1.43, "C6–C8": 1.44, "C8–C10": 1.47, "C2–C12": 1.53, "C10–C12": 1.45, "H11–O14": 1.18}, "bader_charge_e": -1.56, "bader_charges_e": {"O1": -0.94, "C2": 0.54, "C4": -0.12, "C6": -0.11, "C8": -0.11, "C10": -0.35, "C12": -0.14, "O14": -0.97}, "work_function_eV": {"clean": 5.3, "with_it": 4.66}, "d_band_centre_of_the_bonded_atoms_when_clean_eV": -1.46, "largest_move_of_a_slab_atom_Å": 0.12, "wavenumbers_cm-1": "1295i 113 137 164 262 272 319 359 381 388 421 437 465 483 547 586 647 752 780 801 829 853 908 930 939 976 1042 1092 1109 1186 1217 1247 1291 1296 1329 1370 1385 2823 2987 2988 3020 3052", "structure_Å": "O1 0.00 0.00 2.03; C2 -0.05 -1.31 2.57; H3 -0.09 -1.18 3.68; C4 1.19 -2.10 2.20; H5 2.11 -1.70 2.63; C6 1.09 -3.54 2.17; H7 1.98 -4.12 2.45; C8 -0.17 -4.23 2.09; H9 -0.26 -5.21 2.57; C10 -1.37 -3.43 1.83; H11 -2.90 -3.70 1.94; C12 -1.33 -2.01 2.09; H13 -2.25 -1.49 2.40; O14 -3.98 -3.58 1.48; Ru(s) 0.16 0.18 0.06; Ru(s) 1.53 -2.17 0.05; Ru(s) 0.17 -4.52 0.00; Ru(s) -1.20 -2.12 -0.04; Ru(s) -2.51 -4.51 0.12; Ru(s) -5.28 -4.51 0.06; Ru(s) -3.95 -2.10 0.02"}}, "run_times": ["a search for a fragment's poses with the learned potential PET-MAD (77 atoms): 211 s on 16 vCPUs (AMD EPYC).", "a search for a step's saddles with the learned potential PET-MAD (78 atoms): 1,147 s on 16 vCPUs (AMD EPYC).", "rev-vdW-DF2 search for a saddle and its ends in our DFT code, with the learned potential PET-MAD choosing the steps, 2 runs (78 atoms): 397 to 787 s each on 16 vCPUs (AMD EPYC).", "rev-vdW-DF2 relaxation of a slab in our DFT code (64 atoms): 29 s on 16 vCPUs (AMD EPYC).", "rev-vdW-DF2 single point on a slab in our DFT code, with a search for lower electronic states, 3 runs (64 to 78 atoms): 16 to 310 s each on 16 vCPUs (AMD EPYC).", "r²SCAN+rVV10 single point on a slab in our DFT code, with a search for lower electronic states, 2 runs (64 to 78 atoms): 119 to 130 s each on 16 vCPUs (AMD EPYC).", "optB88-vdW single point on a slab in our DFT code, with a search for lower electronic states, 2 runs (64 to 78 atoms): 32 to 43 s each on 16 vCPUs (AMD EPYC).", "RPBE single point on a slab in our DFT code, with a search for lower electronic states, 2 runs (64 to 78 atoms): 24 to 37 s each on 16 vCPUs (AMD EPYC).", "searches for saddles and their ends with a learned potential, and not DFT (78 atoms): 19 s on one shared H100.", "rev-vdW-DF2 force constants of an adsorbate by finite differences in our DFT code, 3 runs (78 atoms): 276 to 451 s each on 16 vCPUs (AMD EPYC)."]}